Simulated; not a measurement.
{"series": "Core levels of the products of the adsorption of the methylaluminium chlorides on dried amorphous SiO₂, with strained, exposed Si and 1.4 free OH per nm²", "what_changes": "the number of Cl", "about": "These values are gathered from the members' own records, and the series may have further members that aren't given here. A pair of members is compared in the methods that have both. The methods disagree on it if two put it in opposite orders, each by more than any stated margin, and it's otherwise too close to tell if one is within that margin. Signs are counted likewise. A percentage is null where the mean size is within the margin. Agreement between methods doesn't show that they're right.", "quantities": [{"quantity": "Al 2p3/2 binding energy from the clean face's vacuum level, in eV", "methods_and_checks": ["Plane-wave PAW DFT in VASP 6.6.1, as the difference of total energies with and without a core hole, corrected on a surface for the hole's periodic images. Each functional takes the same structure, which r²SCAN+rVV10 in our DFT code relaxed, mostly from a learned potential's proposal. Each element's binding energies are tied to one measured line, so the functionals' agreement on their size shows little, and it's their changes between members that test them. The runs have a frozen core, and on our test molecules r²SCAN's 2p shifts of Al, Si, P and S were on average 6 to 7% larger than all-electron PySCF's, by up to 0.6 eV, and some metals' were off by as large a share or more. A small shift whose initial- and final-state parts nearly cancel can be off by a larger one. A member with unlike atoms of an element gives the sort that its note names. Unless the quantity names an element, that atom can be of another element from one member to the next, as the one that binds comes first. Outside metals each face has its own zero, its vacuum level, so a change of binding energy between faces includes that of their potentials, and spectra wouldn't show it as it stands. Members can differ in their site and coverage, and their own records have the known errors."], "members": [{"member": "AlMe3", "note": "2p3/2 of Al in C2H6Al, bonded to 2 C, and to 2 O of the surface; its sort is unchecked against measurements", "r²SCAN": 79.05, "HSE06": 79.02, "PBEsol": 78.93}, {"member": "AlMe2Cl", "note": "2p3/2 of Al in CH3AlCl, bonded to C and Cl, and to O of the surface; its sort is unchecked against measurements", "r²SCAN": 80.89, "HSE06": 80.91, "PBEsol": 80.72}, {"member": "AlCl3", "note": "2p3/2 of Al in AlCl2, bonded to 2 Cl, and to 2 O of the surface; its sort is unchecked against measurements", "r²SCAN": 80.83, "HSE06": 80.81, "PBEsol": 80.58}], "agreement": {"margin": 0.1, "all methods": {"on_each_member's_sign": {"agree": 3, "disagree": 0}, "on_each_pair's_order": {"agree": 2, "disagree": 0, "too_close_to_tell": 1}}, "HSE06 against r²SCAN": {"on_each_member's_sign": {"agree": 3, "disagree": 0}, "on_each_pair's_order": {"agree": 2, "disagree": 0, "too_close_to_tell": 1}, "mean_difference": -0.01, "mean_absolute_difference_as_percent_of_the_mean_size": 0.0, "mean_absolute_difference_in_changes_between_members_as_percent_of_their_mean_size": 2.7}, "PBEsol against r²SCAN": {"on_each_member's_sign": {"agree": 3, "disagree": 0}, "on_each_pair's_order": {"agree": 2, "disagree": 0, "too_close_to_tell": 1}, "mean_difference": -0.18, "mean_absolute_difference_as_percent_of_the_mean_size": 0.2, "mean_absolute_difference_in_changes_between_members_as_percent_of_their_mean_size": 7.1}}}, {"quantity": "shift of the named atom's line from the free molecule's, in eV", "methods_and_checks": ["Plane-wave PAW DFT in VASP 6.6.1, as the difference of total energies with and without a core hole, corrected on a surface for the hole's periodic images. Each functional takes the same structure, which r²SCAN+rVV10 in our DFT code relaxed, mostly from a learned potential's proposal. Each element's binding energies are tied to one measured line, so the functionals' agreement on their size shows little, and it's their changes between members that test them. The runs have a frozen core, and on our test molecules r²SCAN's 2p shifts of Al, Si, P and S were on average 6 to 7% larger than all-electron PySCF's, by up to 0.6 eV, and some metals' were off by as large a share or more. A small shift whose initial- and final-state parts nearly cancel can be off by a larger one. A member with unlike atoms of an element gives the sort that its note names. Unless the quantity names an element, that atom can be of another element from one member to the next, as the one that binds comes first. Outside metals each face has its own zero, its vacuum level, so a change of binding energy between faces includes that of their potentials, and spectra wouldn't show it as it stands. Members can differ in their site and coverage, and their own records have the known errors."], "members": [{"member": "AlMe3", "note": "2p3/2 of Al in C2H6Al, bonded to 2 C, and to 2 O of the surface; counted from free AlMe3's Al bonded to 3 C; its sort is unchecked against measurements", "r²SCAN": -0.29, "HSE06": -0.28, "PBEsol": -0.39}, {"member": "AlMe2Cl", "note": "2p3/2 of Al in CH3AlCl, bonded to C and Cl, and to O of the surface; counted from free AlMe2Cl's Al bonded to 2 C and Cl; its sort is unchecked against measurements", "r²SCAN": 0.44, "HSE06": 0.47, "PBEsol": 0.35}, {"member": "AlCl3", "note": "2p3/2 of Al in AlCl2, bonded to 2 Cl, and to 2 O of the surface; counted from free AlCl3's Al bonded to 3 Cl; its sort is unchecked against measurements", "r²SCAN": -1.81, "HSE06": -1.83, "PBEsol": -1.83}], "agreement": {"margin": 0.1, "all methods": {"on_each_member's_sign": {"agree": 3, "disagree": 0}, "on_each_pair's_order": {"agree": 3, "disagree": 0}}, "HSE06 against r²SCAN": {"on_each_member's_sign": {"agree": 3, "disagree": 0}, "on_each_pair's_order": {"agree": 3, "disagree": 0}, "mean_difference": 0.00667, "mean_absolute_difference_as_percent_of_the_mean_size": 2.4, "mean_absolute_difference_in_changes_between_members_as_percent_of_their_mean_size": 2.2}, "PBEsol against r²SCAN": {"on_each_member's_sign": {"agree": 3, "disagree": 0}, "on_each_pair's_order": {"agree": 3, "disagree": 0}, "mean_difference": -0.07, "mean_absolute_difference_as_percent_of_the_mean_size": 8.3, "mean_absolute_difference_in_changes_between_members_as_percent_of_their_mean_size": 3.6}}}, {"quantity": "C 1s binding energy from the clean face's vacuum level, in eV", "methods_and_checks": ["Plane-wave PAW DFT in VASP 6.6.1, as the difference of total energies with and without a core hole, corrected on a surface for the hole's periodic images. Each functional takes the same structure, which r²SCAN+rVV10 in our DFT code relaxed, mostly from a learned potential's proposal. Each element's binding energies are tied to one measured line, so the functionals' agreement on their size shows little, and it's their changes between members that test them. The runs have a frozen core, and on our test molecules r²SCAN's 2p shifts of Al, Si, P and S were on average 6 to 7% larger than all-electron PySCF's, by up to 0.6 eV, and some metals' were off by as large a share or more. A small shift whose initial- and final-state parts nearly cancel can be off by a larger one. A member with unlike atoms of an element gives the sort that its note names. Unless the quantity names an element, that atom can be of another element from one member to the next, as the one that binds comes first. Outside metals each face has its own zero, its vacuum level, so a change of binding energy between faces includes that of their potentials, and spectra wouldn't show it as it stands. Members can differ in their site and coverage, and their own records have the known errors."], "members": [{"member": "AlMe3", "note": "1s of C in CH3, bonded to 3 H, and to Si of the surface; its sort is unchecked against measurements", "r²SCAN": 290.44, "HSE06": 290.49, "PBEsol": 290.46}, {"member": "AlMe2Cl", "note": "1s of C in CH3, bonded to 3 H, and to Si of the surface; its sort is unchecked against measurements", "r²SCAN": 290.52, "HSE06": 290.57, "PBEsol": 290.54}], "agreement": {"margin": 0.1, "all methods": {"on_each_member's_sign": {"agree": 2, "disagree": 0}, "on_each_pair's_order": {"agree": 0, "disagree": 0, "too_close_to_tell": 1}}, "HSE06 against r²SCAN": {"on_each_member's_sign": {"agree": 2, "disagree": 0}, "on_each_pair's_order": {"agree": 0, "disagree": 0, "too_close_to_tell": 1}, "mean_difference": 0.05, "mean_absolute_difference_as_percent_of_the_mean_size": 0.0, "mean_absolute_difference_in_changes_between_members_as_percent_of_their_mean_size": null}, "PBEsol against r²SCAN": {"on_each_member's_sign": {"agree": 2, "disagree": 0}, "on_each_pair's_order": {"agree": 0, "disagree": 0, "too_close_to_tell": 1}, "mean_difference": 0.02, "mean_absolute_difference_as_percent_of_the_mean_size": 0.0, "mean_absolute_difference_in_changes_between_members_as_percent_of_their_mean_size": null}}}, {"quantity": "shift from the substrate's own line, of a surface atom that the species has changed, in eV", "methods_and_checks": ["Plane-wave PAW DFT in VASP 6.6.1, as the difference of total energies with and without a core hole, corrected on a surface for the hole's periodic images. Each functional takes the same structure, which r²SCAN+rVV10 in our DFT code relaxed, mostly from a learned potential's proposal. Each element's binding energies are tied to one measured line, so the functionals' agreement on their size shows little, and it's their changes between members that test them. The runs have a frozen core, and on our test molecules r²SCAN's 2p shifts of Al, Si, P and S were on average 6 to 7% larger than all-electron PySCF's, by up to 0.6 eV, and some metals' were off by as large a share or more. A small shift whose initial- and final-state parts nearly cancel can be off by a larger one. A member with unlike atoms of an element gives the sort that its note names. Unless the quantity names an element, that atom can be of another element from one member to the next, as the one that binds comes first. Outside metals each face has its own zero, its vacuum level, so a change of binding energy between faces includes that of their potentials, and spectra wouldn't show it as it stands. Members can differ in their site and coverage, and their own records have the known errors."], "members": [{"member": "AlMe3", "note": "1s of surface O bonded to Si, and to Al of the species; its sort is unchecked against measurements", "r²SCAN": -1.59, "HSE06": -1.65, "PBEsol": -1.56}, {"member": "AlMe2Cl", "note": "2p3/2 of surface Si bonded to 3 O, and to C of the species; its sort is unchecked against measurements", "r²SCAN": -0.34, "HSE06": -0.33, "PBEsol": -0.29}, {"member": "AlCl3", "note": "1s of surface O bonded to Si, and to Al of the species; its sort is unchecked against measurements", "r²SCAN": -1.1, "HSE06": -1.13, "PBEsol": -1.1}], "agreement": {"margin": 0.1, "all methods": {"on_each_member's_sign": {"agree": 3, "disagree": 0}, "on_each_pair's_order": {"agree": 3, "disagree": 0}}, "HSE06 against r²SCAN": {"on_each_member's_sign": {"agree": 3, "disagree": 0}, "on_each_pair's_order": {"agree": 3, "disagree": 0}, "mean_difference": -0.0267, "mean_absolute_difference_as_percent_of_the_mean_size": 3.3, "mean_absolute_difference_in_changes_between_members_as_percent_of_their_mean_size": 5.6}, "PBEsol against r²SCAN": {"on_each_member's_sign": {"agree": 3, "disagree": 0}, "on_each_pair's_order": {"agree": 3, "disagree": 0}, "mean_difference": 0.0267, "mean_absolute_difference_as_percent_of_the_mean_size": 2.6, "mean_absolute_difference_in_changes_between_members_as_percent_of_their_mean_size": 4.0}}}, {"quantity": "Cl 2p3/2 binding energy from the clean face's vacuum level, in eV", "methods_and_checks": ["Plane-wave PAW DFT in VASP 6.6.1, as the difference of total energies with and without a core hole, corrected on a surface for the hole's periodic images. Each functional takes the same structure, which r²SCAN+rVV10 in our DFT code relaxed, mostly from a learned potential's proposal. Each element's binding energies are tied to one measured line, so the functionals' agreement on their size shows little, and it's their changes between members that test them. The runs have a frozen core, and on our test molecules r²SCAN's 2p shifts of Al, Si, P and S were on average 6 to 7% larger than all-electron PySCF's, by up to 0.6 eV, and some metals' were off by as large a share or more. A small shift whose initial- and final-state parts nearly cancel can be off by a larger one. A member with unlike atoms of an element gives the sort that its note names. Unless the quantity names an element, that atom can be of another element from one member to the next, as the one that binds comes first. Outside metals each face has its own zero, its vacuum level, so a change of binding energy between faces includes that of their potentials, and spectra wouldn't show it as it stands. Members can differ in their site and coverage, and their own records have the known errors."], "members": [{"member": "AlMe2Cl", "note": "2p3/2 of Cl in CH3AlCl, bonded to Al; its sort is unchecked against measurements", "r²SCAN": 205.6, "HSE06": 205.58, "PBEsol": 205.58}, {"member": "AlCl3", "note": "2p3/2 of Cl, bonded to Si of the surface; its sort is unchecked against measurements", "r²SCAN": 205.76, "HSE06": 205.78, "PBEsol": 205.75}], "agreement": {"margin": 0.1, "all methods": {"on_each_member's_sign": {"agree": 2, "disagree": 0}, "on_each_pair's_order": {"agree": 1, "disagree": 0}}, "HSE06 against r²SCAN": {"on_each_member's_sign": {"agree": 2, "disagree": 0}, "on_each_pair's_order": {"agree": 1, "disagree": 0}, "mean_difference": 0.0, "mean_absolute_difference_as_percent_of_the_mean_size": 0.0, "mean_absolute_difference_in_changes_between_members_as_percent_of_their_mean_size": 25.0}, "PBEsol against r²SCAN": {"on_each_member's_sign": {"agree": 2, "disagree": 0}, "on_each_pair's_order": {"agree": 1, "disagree": 0}, "mean_difference": -0.015, "mean_absolute_difference_as_percent_of_the_mean_size": 0.0, "mean_absolute_difference_in_changes_between_members_as_percent_of_their_mean_size": 6.2}}}]}